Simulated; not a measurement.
{"film": "amorphous In–Ga oxide (In:Ga = 1:1)", "defect": "one added H", "method": "Plane-wave PAW DFT in VASP 6.6.1, with the potentials In_d, Ga_d_GW, Zn, O and H, at 450 eV, in a periodic amorphous cell of about 72 metal atoms, made self-consistent at the one k-point (¼, ¼, ¼). Each run begins with a rough one in PBEsol, which in a charged cell gives a BRMIX warning, as it starts from neutral atoms. Every run is a single point at a structure that r²SCAN relaxed in our DFT code, in a cell that a learned potential had quenched. A defect's structure is a minimum from a search about one site. It needn't be the lowest there, nor its charge the stable one. The cell has one defect for about 100 O, and a uniform background cancels any charge. Its O are matched to the perfect film's by the least movement, which also names any vacant site, and a distance from the defect is from the nearest of that site and its H. r²SCAN and LAK are meta-GGAs, and HSE06 is a screened hybrid. A quadrupole coupling, as NMR sees it, is C_Q = eQV_zz/h, where V_zz is the largest principal value in size of the electric field gradient at the nucleus, with the atoms at rest and no spin. η is that tensor's asymmetry, from 0 to 1, and near 1 the sign of C_Q means little. Q is 2.85783 for ²H, −25.58 for ¹⁷O, 772 for ¹¹⁵In, 107 for ⁷¹Ga and 122 for ⁶⁷Zn, in mb (Pyykkö, Mol. Phys. 116, 1328, 2018), the last good to 8%. The cores are frozen, so their polarisation is left out. The atoms described are any H, any hydroxyl's O, the nearest metal to any H on metal and, where electrons are trapped, the nearby metal or pair of metals whose spheres gain most s electrons in r²SCAN. Beside an H, those must also match the metals that hold the electrons in our DFT code. If that leaves no O or no metal, the most changed one is added, which is that within 4 Å whose 1s level the defect moves most, up or down. In, Ga and Zn count as bonded to O within 2.65, 2.35 and 2.5 Å, and to H within 2.45, 2.2 and 2.25, and H to O within 1.3.", "film's_making": "The film is modelled by 8 cubic, periodic and stoichiometric cells of 180 atoms, with no surface and no hydrogen of their own. A learned potential cooled each from a melt, at 10 K/ps from 1,900 to 700 K, at no pressure. r²SCAN relaxed the cells to zero pressure, though a cube keeps a shear stress of about 1 GPa, and aged them: it put a vacancy (neutral, and +2) or a proton at each O, or a hydride beside each metal atom, relaxed, undid that and relaxed again, and kept any form that was over 0.04 eV lower with no O–O or metal–metal bond. A wider search can still find lower ones. A sputtered or ALD film isn't made so, and its structure may differ.", "known_errors": "Against PySCF's r²SCAN with all electrons in 11 small molecules, the gradients at In, Ga and Zn were on average 10 to 12% too small with the usual potentials, and 2 to 4% with semicore ones, which free the next s and p shells. With either they were about 4% too small at O, and 3% too large at H. In four cells of amorphous InGaZnO₄, semicore potentials raised In's by 10%, Ga's by 9% and Zn's by 4%. No value here is corrected for that. In five defects' cells with the usual potentials, a cutoff of 600 eV or four k-points moved an element's in r²SCAN by under 1% on average. No larger cell was tried, and no second code has repeated a film.", "lab_check": "Against seven measured couplings of Zn, Ga and O in crystalline oxides and hydroxides, r²SCAN's median miss was 20%, which misses our bar of 15%, LAK's 20% and HSE06's 18%. r²SCAN's were 20 to 26% too small at three Ga, 43% at the one Zn, and up to 17% too large at three O. With semicore potentials, which we tried afterwards, its median miss was 18%. We found none at In or H, or in a film.", "series": "Quadrupole couplings: added H atoms in amorphous In–Ga oxide (In:Ga = 1:1)", "cell": {"name": "cell 7, site 74", "atoms_with_no_defect": "In36 Ga36 O108", "side_Å": 13.26, "film's_density_g/cm³": 6.02}, "charge": "−1", "hydrogen_is": "a hydroxyl", "atoms_within_4_Å_of_the_defect_or_described_below,_by_their_numbers_in_this_cell,_xyz_in_Å": "H 180: 0.00 0.00 0.00; O 111: 0.07 -0.52 0.81; O 164: 1.23 1.46 -1.17; Ga 38: 0.15 0.89 2.14; O 86: -2.30 0.55 -0.47; Ga 64: 0.83 0.11 -2.41; In 2: -2.22 -0.85 1.05; O 109: -0.47 2.32 1.19; O 74: 1.10 -1.64 -1.94; In 21: 1.89 -2.22 0.08; Ga 44: 2.80 1.25 0.02; O 105: 2.19 1.28 1.76; O 117: -0.88 0.25 -3.15; O 113: -1.75 0.51 2.72; O 172: -2.22 -2.59 -0.11; Ga 63: -2.55 0.26 -2.27; O 177: 3.36 -0.44 -0.57; Ga 65: 0.38 3.08 -1.51; In 8: -2.39 2.55 0.30; In 6: -0.25 -3.63 -0.74; O 101: 0.66 0.00 3.66; O 103: -1.44 3.11 -1.44; O 160: 2.98 -1.77 1.94", "about_this_form": ["Its H is bonded as at charge +1, and metals nearby trap the two further electrons. Except in Ga-rich films with no In, such forms nearly always lie over their site's form at +1 in HSE06, even with the Fermi level at the conduction edge.", "The film doesn't go back once this defect is undone, so its changes include a lasting rearrangement."], "nuclei": [{"nucleus": "²H of atom 180", "is": "a hydroxyl's H", "neighbours_(and_how_many_O_each_metal_has)": "nearest O at 0.970 and 2.24 Å; its O has Ga at 1.94 Å (5 O), In at 2.32 Å (6 O), In at 2.59 Å (5 O)", "C_Q_MHz": {"r²SCAN": 0.29, "LAK": 0.291, "HSE06": 0.293}, "η": {"r²SCAN": 0.03, "LAK": 0.03, "HSE06": 0.03}}, {"nucleus": "¹⁷O of atom 111", "is": "a hydroxyl's O", "neighbours_(and_how_many_O_each_metal_has)": "Ga at 1.94 Å (5 O), In at 2.32 Å (6 O), In at 2.59 Å (5 O); H at 0.970 Å", "from_the_defect_Å": 0.97, "in_the_perfect_film": "Ga at 1.86 Å (5 O), In at 2.16 Å (6 O), In at 2.18 Å (6 O)", "moved_from_there_Å": 0.2, "in_the_perfect_film_in_r²SCAN": {"C_Q_MHz": 5.03, "η": 0.48}, "C_Q_MHz": {"r²SCAN": -6.15, "LAK": -6.52, "HSE06": -6.12}, "η": {"r²SCAN": 0.23, "LAK": 0.21, "HSE06": 0.24}}, {"nucleus": "¹¹⁵In of atom 21", "is": "a metal with a share of the trapped electrons", "neighbours": "O at 2.12, 2.20, 2.25, 2.40 and 2.59 Å; nearest metal In at 2.70 Å", "from_the_defect_Å": 2.92, "in_the_perfect_film": "O at 2.03, 2.16, 2.16, 2.18, 2.22 and 2.23 Å; nearest metal In at 3.12 Å", "moved_from_there_Å": 0.51, "s_electrons_gained_in_r²SCAN": 0.14, "in_the_perfect_film_in_r²SCAN": {"C_Q_MHz": 115, "η": 0.95}, "C_Q_MHz": {"r²SCAN": -301, "LAK": -306, "HSE06": -321}, "η": {"r²SCAN": 0.18, "LAK": 0.19, "HSE06": 0.18}}, {"nucleus": "¹¹⁵In of atom 6", "is": "a metal with a share of the trapped electrons", "neighbours": "O at 2.05, 2.23, 2.31 and 2.41 Å; nearest metal In at 2.70 Å", "from_the_defect_Å": 3.71, "in_the_perfect_film": "O at 2.01, 2.01, 2.23, 2.29, 2.37 and 2.56 Å; nearest metal Ga at 3.07 Å", "moved_from_there_Å": 0.43, "s_electrons_gained_in_r²SCAN": 0.13, "in_the_perfect_film_in_r²SCAN": {"C_Q_MHz": -500, "η": 0.11}, "C_Q_MHz": {"r²SCAN": -450, "LAK": -458, "HSE06": -474}, "η": {"r²SCAN": 0.41, "LAK": 0.4, "HSE06": 0.4}}], "other_atoms_within_4_Å": {"columns": "the atom (and its neighbours), its distance from the defect in Å, C_Q in MHz in the perfect film in r²SCAN, the same here in r²SCAN, LAK and HSE06, and η here in r²SCAN", "rows": ["O 164 (Ga3) 2.24 7.17 6.29 5.97 6.46 0.18", "Ga 38 (5 O) 2.32 -17.9 -30.2 -30.6 -31.4 0.23", "O 86 (In2Ga) 2.42 5.67 5.10 4.73 5.34 0.62", "Ga 64 (4 O) 2.55 15.4 14.0 14.1 14.6 0.42", "In 2 (6 O) 2.60 209 266 265 280 0.29", "O 109 (InGa2) 2.65 5.40 5.00 4.64 5.20 0.45", "O 74 (In2Ga, was In3Ga) 2.77 -2.60 3.91 3.68 4.06 0.40", "Ga 44 (4 O) 3.06 16.8 18.1 18.2 18.8 0.85", "O 105 (In2Ga2) 3.08 -3.67 -3.85 -3.68 -3.98 0.58", "O 117 (InGa2) 3.28 6.36 6.51 6.05 6.74 0.43", "O 113 (In2Ga2) 3.28 -3.56 -3.26 -3.17 -3.31 0.41", "O 172 (In3Ga) 3.42 -1.79 1.66 1.56 1.77 0.66", "Ga 63 (4 O) 3.42 12.0 12.4 12.3 12.7 0.06", "O 177 (In2Ga2, was InGa2) 3.43 -4.47 -4.18 -4.01 -4.29 0.97", "Ga 65 (4 O) 3.45 -11.6 -10.9 -11.0 -11.5 0.47", "In 8 (5 O) 3.51 216 268 265 281 0.68", "O 101 (In3Ga) 3.72 2.02 2.15 1.98 2.29 0.79", "O 103 (In2Ga) 3.72 4.50 4.48 4.13 4.70 0.28", "O 160 (In4) 3.98 1.79 -1.61 -1.45 -1.69 0.91"]}, "run_times": ["r²SCAN ground state, with core levels and field gradients, in VASP, 2 runs (180 to 181 atoms): 663 to 850 s each on 16 vCPUs (AMD EPYC).", "LAK ground state, with core levels and field gradients, in VASP (181 atoms): 1,083 s on 16 vCPUs (AMD EPYC).", "HSE06 ground state, with core levels and field gradients, in VASP (181 atoms): 4,265 s on 16 vCPUs (Intel Xeon)."]}